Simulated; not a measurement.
{"material": "amorphous Si₈₆C₁₄ at 2.431 g/cm³", "nominal_atomic_percent": {"C": 14.0, "Si": 86.0}, "how_its_cells_were_made": "Learned potentials (NEPs) cooled 6 melts of about 100 atoms (starting temperature 2800 to 3500 K) at 6.4 to 110 K/ps, at the stated density. Of several coolings of each, the amorphous one of lowest energy was annealed by the learned potential PET-MAD. The amorphous ones were 6 from the NEP fitted to PBEsol. VASP, in r²SCAN+rVV10 without spin, then relaxed each glass's atoms at 0 K. Springs hindered gas molecules from forming while it was hot. The density is an input. So fast a quench leaves far more dangling bonds than a real film has, and the composition may really crystallise or unmix.", "cell": "Number 3 of 6. One cell's values scatter about the glass's.", "atoms_in_the_cell": {"C": 14, "Si": 86}, "structure": {"method": "A learned potential's quench, last relaxed in r²SCAN+rVV10 by our DFT code.", "cubic_cell_side_angstrom": 12.084, "positions_angstrom": {"C": [[4.49, 11.0, 1.56], [3.29, 11.17, 10.75], [10.98, 7.52, 8.83], [0.63, 10.99, 0.47], [2.7, 8.72, 0.44], [0.99, 3.92, 0.77], [12.01, 5.54, 3.34], [2.18, 10.61, 3.03], [0.6, 9.67, 10.16], [2.38, 3.68, 3.89], [2.32, 6.2, 1.91], [0.19, 8.43, 2.23], [0.61, 6.77, 11.49], [4.24, 8.12, 2.94]], "Si": [[12.02, 2.41, 1.21], [10.67, 5.78, 1.97], [0.19, 7.8, 7.46], [8.33, 5.22, 10.65], [0.51, 7.36, 3.82], [1.4, 4.69, 2.49], [2.16, 6.12, 10.53], [3.92, 7.49, 11.64], [9.43, 10.5, 8.61], [9.95, 4.98, 6.48], [5.25, 8.88, 4.34], [2.09, 0.82, 5.74], [6.85, 5.86, 3.0], [8.85, 2.88, 6.38], [11.73, 8.06, 10.46], [9.21, 8.16, 8.56], [9.2, 10.93, 4.61], [4.74, 5.46, 6.46], [8.3, 10.71, 0.43], [7.09, 11.99, 4.34], [5.64, 3.01, 9.19], [6.18, 5.22, 9.75], [6.57, 6.34, 7.7], [7.4, 1.48, 2.69], [10.55, 4.32, 10.15], [11.16, 2.21, 9.1], [1.92, 10.07, 11.47], [5.59, 7.45, 1.77], [6.06, 0.31, 6.4], [6.83, 0.04, 11.32], [1.22, 9.97, 8.4], [1.25, 3.09, 5.39], [11.23, 5.67, 8.42], [6.43, 2.05, 0.51], [9.23, 0.34, 1.7], [11.12, 8.07, 5.47], [5.83, 8.61, 10.82], [5.82, 10.69, 2.94], [1.66, 5.98, 8.2], [9.84, 8.93, 11.83], [2.87, 6.99, 3.51], [3.39, 9.53, 2.02], [11.03, 2.23, 3.45], [2.75, 0.93, 10.96], [8.7, 4.66, 2.35], [4.43, 2.49, 11.23], [7.26, 9.26, 1.89], [10.21, 0.58, 10.41], [10.89, 11.87, 3.26], [7.31, 7.53, 4.67], [1.41, 2.15, 9.31], [8.93, 8.81, 3.55], [10.45, 8.09, 1.88], [11.81, 5.15, 12.05], [11.43, 10.75, 11.13], [3.82, 5.51, 1.05], [5.53, 8.35, 8.48], [10.31, 11.48, 6.67], [3.1, 0.11, 2.27], [1.37, 0.63, 0.73], [3.78, 2.37, 3.49], [8.8, 2.9, 3.89], [3.35, 10.95, 8.85], [11.48, 4.31, 4.7], [3.61, 7.33, 7.41], [4.93, 10.84, 11.72], [10.88, 1.74, 6.76], [8.16, 7.64, 10.69], [8.22, 3.6, 0.31], [0.47, 10.34, 2.24], [3.69, 5.05, 4.4], [5.13, 10.45, 7.45], [5.1, 4.31, 2.7], [2.61, 4.07, 11.72], [1.7, 0.26, 7.96], [2.05, 10.68, 4.92], [0.05, 10.12, 6.15], [7.25, 1.76, 7.87], [4.28, 1.67, 5.72], [8.57, 6.91, 6.59], [2.01, 3.7, 7.59], [9.96, 1.98, 0.18], [8.11, 0.16, 9.38], [1.36, 7.53, 0.99], [3.69, 9.3, 6.01], [4.27, 3.39, 7.34]]}}, "density": {"method": "It's an input.", "g_per_cm3": 2.43}, "pressure": {"method": "The static pressure at that density, in r²SCAN+rVV10 by our DFT code.", "known_error": "It was within 1.5 GPa of VASP's in 19 films. It depends on the quench, and isn't a prediction of a deposited film's stress.", "gpa": -1.9}, "thermal_conductivity": {"method": "Calculated by the harmonic theory of Allen and Feldman, in r²SCAN+rVV10 without spin, by our plane-wave PAW DFT code. That relaxed the cell's atoms again at its volume, to 0.003 eV/Å, and found its force constants by perturbation theory, at 500 eV and the k-point (¼, ¼, ¼). They were interpolated to 4×4×4 wavevectors. The long-ranged forces of the Born charges are left out in this cell, where the filled and empty levels at that k-point, which may be a defect's, lie within 0.5 eV, and the levels there are smeared by 0.05 eV. A mode's diffusivity sums its couplings to the others by the heat flux, and we gave that sum's delta function a Gaussian's standard deviation of 1.2 meV, which is four spacings of the lower half of the modes. The modes have Bose–Einstein statistics, and the structure is frozen at every temperature. Anharmonicity, the long free paths of sound waves, any electrons' heat and a film's interfaces are left out.", "known_error": "It failed its check, and can read far too low. For 17 films of silicon nitride, silicon and carbon at room temperature, it gave a median 0.7 of the measured value, and 0.4 to 1.0 for eight in ten. It told them apart no better than one constant does. Hydrogenated silicon came out at a third of the measured value, and a bulk diamond-like carbon at under a tenth. Three carbon films read 0.8 to 1.5 at room temperature, and 0.4 to 0.9 at 100 K.", "cautions": ["Some of these results are doubtful; see the notes after them."], "at_300_k_w_per_m_k": 0.696, "along_x_y_and_z_at_300_k_w_per_m_k": [0.647, 0.771, 0.67], "by_temperature_w_per_m_k": {"100 K": 0.398, "150 K": 0.537, "200 K": 0.617, "250 K": 0.666, "300 K": 0.696, "400 K": 0.73, "500 K": 0.747, "600 K": 0.756}, "notes_on_the_results": {"cautions": ["In this cell, halving or doubling the Gaussian changes the value at 100 K by 13%."]}}, "run_times": ["r²SCAN+rVV10 relaxation, perturbation theory and Allen–Feldman sums in our DFT code (100 atoms): 659 s on 16 vCPUs (AMD EPYC)."]}